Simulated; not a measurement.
{"formula": "DyNiIn2", "space_group": "Cmcm", "property": "plasma frequency and Fermi velocity", "method": {"name": "r²SCAN", "program": "Our DFT code and BoltzTraP2 26.3.1", "known_error": "In our tests on 28 metals, its plasma frequencies missed the measured ones by 13% in the median and were mostly too high, most of all in the magnets Fe and FeSn, at 1.7 and 2.6 times the measured."}, "notes": ["BoltzTraP2 interpolated the bands from 228 irreducible k-points. The sums over the Fermi surface are at 300 K, without spin–orbit coupling. The plasma frequency is Drude's, unscreened. All electrons are taken to have one mean free path λ, which isn't calculated. Correlations that make electrons heavier are left out.", "The remaining notes are on the crystal's structure and ground state.", "Dy is calculated as trivalent, with its 4f electrons held in the core, so their moment and levels are left out. Its PAW file is pslibrary's, regenerated with an added f projector that was set by agreement with VASP."], "structure": {"cell": {"a": 4.305, "b": 10.418, "c": 7.29}, "sites": [["Dy", "4c", 0, 0.0678, 0.25], ["Ni", "4c", 0, 0.788, 0.25], ["In", "8f", 0, 0.3558, 0.0492]], "relaxed_in": "r²SCAN", "starting_structure": "a calculated one from the Materials Project"}, "values": {"plasma_frequency_eV": 3.63, "rms_fermi_velocity_1e5_m_per_s": 5.03, "resistivity_times_mean_free_path_1e-16_ohm_m2": 20.1, "lowest_plasma_frequency_eV": 2.89, "highest_plasma_frequency_eV": 4.36, "resistivity_times_mean_free_path_along_best_axis_1e-16_ohm_m2": 14.1, "resistivity_times_mean_free_path_along_worst_axis_1e-16_ohm_m2": 29.7}, "ground_state": {"method": "r²SCAN", "program": "our DFT code", "energy_above_hull_meV_per_atom": 0, "magnetic_order_without_4f_moments": "none"}, "notes_on_the_results": {"notes": ["The plasma frequency is 4.36 eV along a, 3.50 along b and 2.89 along c, with a root mean square of 3.63. On their own k-mesh, these sums have 0.41 states per eV and atom at the Fermi level.", "The resistivity times λ is 14.1 × 10⁻¹⁶ Ω m² along a, 22.2 along b and 29.7 along c, with a harmonic mean of 20.1."]}, "run_times": {"this_property": ["Our DFT code, r²SCAN single point with band energies (8 atoms, 288 k-points, bands at 102 k-points): 15 s on 4 vCPUs (AMD EPYC).", "Our DFT code, r²SCAN single point with band energies, 2 runs (8 atoms, 288 k-points): 13 s (bands at 228 k-points) and 20 s (bands at 320 k-points) on 16 vCPUs (AMD EPYC).", "BoltzTraP2, band interpolation and Boltzmann transport, 2 runs (8 atoms, 5 bands): 3 s (102 irreducible k-points) and 3 s (228 irreducible k-points) on 4 vCPUs (AMD EPYC).", "Together these used 10 vCPU-minutes."]}}